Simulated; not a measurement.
{"material": "Be on BeTe(001)", "family": "semiconductors under one contact", "design": {"semiconductor": "BeTe", "face": "(001)", "contact": "Be"}, "name": "Be on BeTe(001)", "semiconductor": "BeTe", "semiconductor_face": "(001)", "contact": "Be", "contact_structure": "hcp", "contact_space_group": "P6_3/mmc", "spin": "none, so any magnetic order is left out", "terminating_element": null, "segregated_element": null, "method": "Periodic cells of alternating semiconductor and contact, each with two interfaces and its own orientation of the contact, which takes the strain. The learned potential PET-MAD chose each cell's endings and arrangement. Our DFT code then relaxed all but the semiconductor's middle in r²SCAN (PAW, 480 eV). A barrier joins r²SCAN's Fermi level to the bulk's HSE06 band edges through the electrostatic potential in that middle, with spin–orbit coupling in the valence edge. It and the interface energy are means of the cell's two interfaces. The interface energy is against the bulk semiconductor and the strained contact, whose strain energy is the learned potential's, at the chemical potentials given, and against the pure element for any added atoms. A relaxation has settled once its forces are under 0.12 eV/Å and the next step promises under 0.03 eV, or once they are under 0.35 eV/Å and two steps have gained under 0.03 eV.", "check_against_measurements": {"summary": "The calculated electron barriers were compared with 84 published values, for cleanly laid metals and a few silicides on 16 semiconductors, and their difference between two semiconductors under one contact was 0.42 eV off (root mean square), or 0.38 eV without two partly finished cases. Diamond, SiC, GaN and ZnO were then set aside, as their barriers had been 0.6 to 1.2 eV off in separate checks of changing the contact, and on the other eleven it was 0.30 eV off, against 0.58 eV for predicting none, with barriers that were 0.16 eV too low on average, and nearly 0.4 eV on ZnS, ZnTe and CdTe. The difference between two contacts on one III–V crystal was worse than predicting none, and so was that between two nitrides or other such compounds on Si or Ge. On Ge, counting a later comparison, six of the seven contacts that were calculated under 0.35 eV measure 0.49 to 0.60. The ordered alloys, InAs, GaSb, AlSb, AlP, BP, BAs, BeTe, CdSe, the polar faces of CdS, compound contacts on any of these but Si and Ge, hole barriers, interface energies and the effect of changing the face are unchecked.", "properties": {"electron barrier": {"bar": "missed, with an error in a change of 0.42 eV, against a bar of 0.40 and 1.50 for predicting no change, once two partly finished cases are counted", "least_change_taken_as_resolved": "0.45 eV"}}, "failed": {"a barrier's change between two contacts on one III–V crystal": "an error in a change of 0.22 eV, against a bar of 0.40 and 0.17 for predicting no change", "a barrier's change between two nitrides or other such compounds on Si or Ge": "an error in a change of 0.36 eV, against a bar of 0.40 and 0.26 for predicting no change"}}, "notes": ["every interface is clean and at 0 K; the search lets the outer 3 to 4 Å of each crystal mix, which for a reactive metal can take up most or all of the contact, as that may be only 11 Å thick", "the search is short and can miss the lowest arrangement, and the barriers have no image lowering or band bending", "the k-mesh is shifted to leave out the zone's centre, so states at a band's very edge aren't sampled; a negative barrier means that the Fermi level lies in the band, and its size is rough", "VASP supplied the band edges' small steps from the k-mesh to the true extrema, and the spin–orbit shift"], "electron_barrier_eV": 1.49, "hole_barrier_eV": 0.92, "hse06_band_gap_eV": 2.41, "interface_energy_J_per_m2": 1.71, "values_are": "means over the cells", "cells_without_a_result": 0, "barrier_standard_error_eV": 0.1, "barrier_standard_error_is": "from these cells' scatter", "chemical_potentials_against_the_elements_eV": {"Be": 0.0, "Te": -0.93}, "cells": [{"contact_face": "(0001)", "contact_strains_percent": [-0.0, -3.8], "area_angstrom2": 64.1, "formula": "Be167Te28", "electron_barrier_eV": 1.56, "hole_barrier_eV": 0.84, "interface_energy_J_per_m2": 1.55, "k_mesh": [4, 4, 1], "largest_force_eV_per_angstrom": 0.039, "relaxation_settled": true, "thickest_mixed_layer_angstrom": 0.0, "contact_atoms": 135, "contact_atoms_over_3.6_angstrom_from_the_semiconductors": 105, "structure_from_the_learned_potential": {"lattice_angstrom": [[8.005, 0.0, 0.0], [0.0, 8.005, 0.0], [-3.427, -1.482, 38.027]], "species": ["Be", "Be", "Be", "Be", "Be", "Be", "Be", "Be", "Be", "Be", "Be", "Be", "Be", "Be", "Be", "Be", "Be", "Be", "Be", "Be", "Be", "Be", "Be", "Be", "Be", "Be", "Be", "Be", "Be", "Be", "Be", "Be", "Be", "Be", "Te", "Te", "Te", "Te", "Be", "Be", "Be", "Be", "Te", "Te", "Te", "Te", "Be", "Be", "Be", "Be", "Te", "Te", "Te", "Te", "Be", "Be", "Be", "Be", "Te", "Te", "Te", "Te", "Be", "Be", "Be", "Be", "Te", "Te", "Te", "Te", "Be", "Be", "Be", "Be", "Te", "Te", "Te", "Te", "Be", "Be", "Be", "Be", "Te", "Te", "Te", "Te", "Be", "Be", "Be", "Be", "Be", "Be", "Be", "Be", "Be", "Be", "Be", "Be", "Be", "Be", "Be", "Be", "Be", "Be", "Be", "Be", "Be", "Be", "Be", "Be", "Be", "Be", "Be", "Be", "Be", "Be", "Be", "Be", "Be", "Be", "Be", "Be", "Be", "Be", "Be", "Be", "Be", "Be", "Be", "Be", "Be", "Be", "Be", "Be", "Be", "Be", "Be", "Be", "Be", "Be", "Be", "Be", "Be", "Be", "Be", "Be", "Be", "Be", "Be", "Be", "Be", "Be", "Be", "Be", "Be", "Be", "Be", "Be", "Be", "Be", "Be", "Be", "Be", "Be", "Be", "Be", "Be", "Be", "Be", "Be", "Be", "Be", "Be", "Be", "Be", "Be", "Be", "Be", "Be", "Be", "Be", "Be", "Be", "Be", "Be", "Be", "Be", "Be", "Be", "Be", "Be", "Be", "Be", "Be", "Be"], "cartesian_positions_angstrom": [[6.304, 5.876, -13.675], [1.501, 2.669, -13.665], [5.228, 1.607, -13.66], [2.559, 6.938, -13.649], [4.166, 5.342, -13.648], [5.763, 3.756, -13.638], [2.03, 4.799, -13.635], [0.954, 0.528, -13.635], [7.378, 2.128, -13.639], [3.106, 1.071, -13.639], [4.696, 7.478, -13.636], [0.428, 6.39, -13.631], [7.9, 4.267, -13.62], [3.634, 3.196, -13.615], [6.821, 0.007, -13.61], [6.141, 2.532, -11.924], [1.869, 1.442, -11.911], [2.94, 5.712, -11.867], [5.079, 6.254, -11.872], [1.338, 7.294, -11.83], [6.668, 4.674, -11.823], [2.409, 3.555, -11.791], [5.594, 0.408, -11.782], [7.213, 6.779, -11.793], [4.546, 4.131, -11.791], [3.467, 7.834, -11.791], [0.808, 5.192, -11.774], [0.287, 3.025, -11.767], [7.725, 0.933, -11.76], [4.004, 1.978, -11.712], [6.005, 1.812, -9.947], [1.999, 2.189, -9.941], [1.958, 6.168, -9.94], [6.068, 5.838, -9.936], [6.025, 3.866, -8.51], [1.985, 0.133, -8.51], [2.014, 4.135, -8.496], [5.996, 7.868, -8.496], [3.985, -0.002, -7.075], [4.023, 4.006, -7.075], [0.007, 3.997, -7.069], [7.999, 0.003, -7.07], [4.003, 6.002, -5.668], [4.004, 2.002, -5.671], [0.001, 6.001, -5.668], [0.001, 1.999, -5.664], [6.004, 2.001, -4.245], [6.004, 6.004, -4.245], [2.001, 2.001, -4.245], [2.001, 6.004, -4.245], [6.004, 4.002, -2.83], [6.004, 8.005, -2.83], [2.001, 4.002, -2.83], [2.001, 8.005, -2.83], [0.0, 0.0, -1.415], [0.0, 4.002, -1.415], [4.002, 0.0, -1.415], [4.002, 4.002, -1.415], [0.0, 2.001, 0.0], [0.0, 6.004, 0.0], [4.002, 2.001, 0.0], [4.002, 6.004, 0.0], [2.001, 6.004, 1.415], [2.001, 2.001, 1.415], [6.004, 6.004, 1.415], [6.004, 2.001, 1.415], [2.001, 8.005, 2.83], [2.001, 4.002, 2.83], [6.004, 8.005, 2.83], [6.004, 4.002, 2.83], [4.002, 4.002, 4.245], [4.002, 0.0, 4.245], [8.005, 4.002, 4.245], [8.005, 0.0, 4.245], [4.004, 6.004, 5.668], [4.003, 2.001, 5.664], [-0.001, 6.004, 5.67], [-0.003, 2.0, 5.661], [1.996, 2.005, 7.059], [6.004, 2.002, 7.072], [2.001, 6.014, 7.076], [6.002, 6.001, 7.079], [2.127, 3.998, 8.494], [6.136, 3.998, 8.502], [1.876, 0.018, 8.502], [5.872, 0.003, 8.501], [4.163, 3.95, 9.925], [7.837, 0.029, 9.93], [0.179, 3.975, 9.949], [3.831, 0.057, 9.957], [7.015, 2.096, 11.732], [0.052, 6.372, 11.746], [4.842, 1.574, 11.752], [2.215, 6.908, 11.769], [3.788, 5.306, 11.794], [1.629, 4.772, 11.78], [1.098, 2.65, 11.797], [5.918, 5.835, 11.811], [6.488, 7.96, 11.795], [2.746, 1.026, 11.817], [3.256, 3.172, 11.829], [5.363, 3.701, 11.829], [0.599, 0.501, 11.898], [7.52, 4.235, 11.927], [4.336, 7.446, 11.932], [6.081, 1.186, 13.611], [1.272, 5.999, 13.621], [2.337, 2.258, 13.631], [0.197, 1.735, 13.635], [1.827, 0.118, 13.634], [5.006, 4.925, 13.641], [2.875, 4.398, 13.64], [6.605, 3.32, 13.641], [7.151, 5.471, 13.651], [4.467, 2.792, 13.649], [3.415, 6.525, 13.656], [5.559, 7.063, 13.652], [3.946, 0.667, 13.675], [7.686, 7.596, 13.674], [0.746, 3.864, 13.673], [1.122, 2.64, 15.444], [6.995, 2.104, 15.434], [4.861, 1.573, 15.44], [2.727, 1.037, 15.446], [1.657, 4.774, 15.442], [7.526, 4.239, 15.455], [5.39, 3.707, 15.446], [3.256, 3.172, 15.442], [2.192, 6.908, 15.439], [0.058, 6.375, 15.442], [5.925, 5.839, 15.444], [3.792, 5.305, 15.447], [0.593, 0.506, 15.453], [6.462, 7.976, 15.443], [4.326, 7.442, 15.458], [2.34, 2.256, 17.228], [0.206, 1.723, 17.232], [6.076, 1.189, 17.225], [3.942, 0.656, 17.236], [2.874, 4.39, 17.23], [0.74, 3.858, 17.236], [6.61, 3.324, 17.231], [4.474, 2.79, 17.232], [3.409, 6.525, 17.235], [1.274, 5.992, 17.227], [7.144, 5.458, 17.232], [5.009, 4.925, 17.234], [1.808, 0.121, 17.231], [7.678, 7.593, 17.236], [5.543, 7.06, 17.233], [1.123, 2.637, 19.016], [6.993, 2.103, 19.014], [4.858, 1.57, 19.016], [2.724, 1.036, 19.014], [1.656, 4.772, 19.015], [7.526, 4.238, 19.016], [5.392, 3.704, 19.018], [3.257, 3.171, 19.015], [2.19, 6.906, 19.016], [0.055, 6.373, 19.017], [5.925, 5.839, 19.016], [3.791, 5.305, 19.017], [0.589, 0.503, 19.018], [6.459, 7.974, 19.015], [4.324, 7.44, 19.02], [2.339, 2.255, 20.799], [0.205, 1.721, 20.804], [6.075, 1.186, 20.796], [3.941, 0.653, 20.8], [2.873, 4.389, 20.795], [0.738, 3.856, 20.799], [6.608, 3.321, 20.801], [4.474, 2.788, 20.805], [3.406, 6.524, 20.806], [1.272, 5.991, 20.801], [7.142, 5.456, 20.797], [5.007, 4.921, 20.802], [1.806, 0.121, 20.798], [7.675, 7.592, 20.802], [5.541, 7.057, 20.802], [1.122, 2.635, 22.591], [6.994, 2.1, 22.588], [4.859, 1.567, 22.591], [2.724, 1.036, 22.578], [1.655, 4.771, 22.579], [7.524, 4.236, 22.58], [5.391, 3.702, 22.595], [3.257, 3.172, 22.585], [2.188, 6.906, 22.591], [0.051, 6.37, 22.589], [5.924, 5.834, 22.585], [3.791, 5.307, 22.589], [0.587, 0.502, 22.594], [6.457, 7.97, 22.58], [4.32, 7.44, 22.594]]}, "structure_relaxed_in_r2scan": {"lattice_angstrom": [[8.005, 0.0, 0.0], [0.0, 8.005, 0.0], [-3.411, -1.475, 38.043]], "species": ["Be", "Be", "Be", "Be", "Be", "Be", "Be", "Be", "Be", "Be", "Be", "Be", "Be", "Be", "Be", "Be", "Be", "Be", "Be", "Be", "Be", "Be", "Be", "Be", "Be", "Be", "Be", "Be", "Be", "Be", "Be", "Be", "Be", "Be", "Te", "Te", "Te", "Te", "Be", "Be", "Be", "Be", "Te", "Te", "Te", "Te", "Be", "Be", "Be", "Be", "Te", "Te", "Te", "Te", "Be", "Be", "Be", "Be", "Te", "Te", "Te", "Te", "Be", "Be", "Be", "Be", "Te", "Te", "Te", "Te", "Be", "Be", "Be", "Be", "Te", "Te", "Te", "Te", "Be", "Be", "Be", "Be", "Te", "Te", "Te", "Te", "Be", "Be", "Be", "Be", "Be", "Be", "Be", "Be", "Be", "Be", "Be", "Be", "Be", "Be", "Be", "Be", "Be", "Be", "Be", "Be", "Be", "Be", "Be", "Be", "Be", "Be", "Be", "Be", "Be", "Be", "Be", "Be", "Be", "Be", "Be", "Be", "Be", "Be", "Be", "Be", "Be", "Be", "Be", "Be", "Be", "Be", "Be", "Be", "Be", "Be", "Be", "Be", "Be", "Be", "Be", "Be", "Be", "Be", "Be", "Be", "Be", "Be", "Be", "Be", "Be", "Be", "Be", "Be", "Be", "Be", "Be", "Be", "Be", "Be", "Be", "Be", "Be", "Be", "Be", "Be", "Be", "Be", "Be", "Be", "Be", "Be", "Be", "Be", "Be", "Be", "Be", "Be", "Be", "Be", "Be", "Be", "Be", "Be", "Be", "Be", "Be", "Be", "Be", "Be", "Be", "Be", "Be", "Be", "Be"], "cartesian_positions_angstrom": [[6.295, 5.868, -13.69], [1.492, 2.665, -13.685], [5.224, 1.601, -13.67], [2.55, 6.933, -13.668], [4.16, 5.332, -13.659], [5.751, 3.748, -13.658], [2.02, 4.797, -13.648], [0.945, 0.524, -13.651], [7.369, 2.12, -13.656], [3.1, 1.065, -13.663], [4.687, 7.474, -13.66], [0.42, 6.388, -13.643], [7.892, 4.262, -13.646], [3.624, 3.19, -13.63], [6.815, 0.003, -13.627], [6.148, 2.535, -11.938], [1.876, 1.456, -11.928], [2.943, 5.725, -11.873], [5.083, 6.263, -11.876], [1.341, 7.302, -11.84], [6.676, 4.679, -11.83], [2.411, 3.568, -11.795], [5.595, 0.407, -11.792], [7.213, 6.786, -11.785], [4.547, 4.134, -11.812], [3.472, 7.847, -11.806], [0.808, 5.193, -11.774], [0.29, 3.039, -11.766], [7.728, 0.934, -11.766], [4.006, 1.987, -11.686], [6.006, 1.837, -9.971], [2.017, 2.17, -9.966], [1.964, 6.15, -9.961], [6.058, 5.857, -9.961], [6.02, 3.888, -8.507], [1.994, 0.116, -8.507], [2.008, 4.119, -8.492], [6.008, 7.892, -8.497], [3.996, -0.003, -7.071], [4.016, 4.006, -7.069], [0.003, 4.0, -7.062], [8.009, 0.003, -7.064], [4.004, 6.004, -5.657], [4.004, 2.001, -5.662], [0.001, 6.004, -5.657], [0.001, 2.001, -5.654], [6.004, 2.001, -4.245], [6.004, 6.004, -4.245], [2.001, 2.001, -4.245], [2.001, 6.004, -4.245], [6.004, 4.002, -2.83], [6.004, 8.005, -2.83], [2.001, 4.002, -2.83], [2.001, 8.005, -2.83], [0.0, 0.0, -1.415], [0.0, 4.002, -1.415], [4.002, 0.0, -1.415], [4.002, 4.002, -1.415], [0.0, 2.001, 0.0], [0.0, 6.004, 0.0], [4.002, 2.001, 0.0], [4.002, 6.004, 0.0], [2.001, 6.004, 1.415], [2.001, 2.001, 1.415], [6.004, 6.004, 1.415], [6.004, 2.001, 1.415], [2.001, 8.005, 2.83], [2.001, 4.002, 2.83], [6.004, 8.005, 2.83], [6.004, 4.002, 2.83], [4.002, 4.002, 4.245], [4.002, 0.0, 4.245], [8.005, 4.002, 4.245], [8.005, 0.0, 4.245], [4.001, 6.003, 5.658], [4.003, 2.002, 5.655], [-0.002, 6.005, 5.661], [-0.004, 2.0, 5.653], [1.997, 2.001, 7.054], [6.002, 2.003, 7.067], [2.001, 6.009, 7.068], [5.999, 6.0, 7.072], [2.108, 3.994, 8.491], [6.117, 3.997, 8.504], [1.888, 0.013, 8.501], [5.882, 0.003, 8.5], [4.139, 3.964, 9.946], [7.847, 0.021, 9.952], [0.164, 3.982, 9.976], [3.841, 0.049, 9.979], [7.014, 2.1, 11.726], [0.063, 6.376, 11.722], [4.856, 1.582, 11.733], [2.218, 6.911, 11.78], [3.801, 5.312, 11.786], [1.646, 4.781, 11.782], [1.116, 2.659, 11.806], [5.934, 5.844, 11.83], [6.492, 7.971, 11.802], [2.753, 1.04, 11.825], [3.268, 3.181, 11.834], [5.378, 3.709, 11.824], [0.608, 0.511, 11.892], [7.539, 4.251, 11.942], [4.348, 7.454, 11.935], [6.079, 1.185, 13.628], [1.27, 5.995, 13.632], [2.336, 2.255, 13.648], [0.194, 1.732, 13.638], [1.824, 0.114, 13.638], [5.006, 4.921, 13.646], [2.875, 4.397, 13.65], [6.608, 3.317, 13.646], [7.146, 5.47, 13.664], [4.47, 2.791, 13.655], [3.409, 6.526, 13.656], [5.556, 7.056, 13.667], [3.941, 0.663, 13.682], [7.684, 7.597, 13.676], [0.745, 3.861, 13.685], [1.121, 2.638, 15.447], [6.99, 2.098, 15.435], [4.859, 1.568, 15.434], [2.724, 1.037, 15.45], [1.654, 4.772, 15.439], [7.526, 4.239, 15.461], [5.386, 3.704, 15.445], [3.255, 3.17, 15.439], [2.188, 6.904, 15.44], [0.056, 6.369, 15.435], [5.924, 5.837, 15.451], [3.79, 5.302, 15.445], [0.589, 0.502, 15.45], [6.458, 7.974, 15.441], [4.326, 7.44, 15.461], [2.341, 2.255, 17.235], [0.206, 1.722, 17.23], [6.077, 1.187, 17.228], [3.941, 0.654, 17.242], [2.875, 4.389, 17.23], [0.741, 3.857, 17.244], [6.613, 3.322, 17.231], [4.475, 2.788, 17.233], [3.409, 6.524, 17.234], [1.273, 5.99, 17.23], [7.145, 5.458, 17.236], [5.009, 4.924, 17.234], [1.809, 0.12, 17.229], [7.678, 7.592, 17.238], [5.545, 7.058, 17.239], [1.122, 2.637, 19.019], [6.991, 2.1, 19.018], [4.855, 1.567, 19.016], [2.723, 1.036, 19.018], [1.653, 4.768, 19.017], [7.528, 4.239, 19.021], [5.39, 3.702, 19.023], [3.255, 3.168, 19.016], [2.19, 6.905, 19.02], [0.051, 6.37, 19.014], [5.925, 5.837, 19.022], [3.789, 5.304, 19.021], [0.587, 0.5, 19.023], [6.457, 7.971, 19.016], [4.324, 7.439, 19.023], [2.342, 2.257, 20.806], [0.209, 1.72, 20.806], [6.077, 1.186, 20.797], [3.944, 0.652, 20.805], [2.876, 4.39, 20.796], [0.743, 3.856, 20.806], [6.611, 3.324, 20.807], [4.477, 2.788, 20.806], [3.41, 6.525, 20.808], [1.274, 5.99, 20.804], [7.146, 5.457, 20.8], [5.01, 4.922, 20.807], [1.809, 0.121, 20.801], [7.679, 7.592, 20.805], [5.545, 7.058, 20.808], [1.123, 2.637, 22.593], [6.996, 2.1, 22.599], [4.859, 1.569, 22.598], [2.727, 1.037, 22.582], [1.655, 4.772, 22.588], [7.528, 4.238, 22.585], [5.39, 3.703, 22.604], [3.259, 3.17, 22.592], [2.19, 6.906, 22.6], [0.054, 6.371, 22.593], [5.926, 5.835, 22.594], [3.791, 5.307, 22.6], [0.587, 0.503, 22.603], [6.46, 7.971, 22.585], [4.324, 7.44, 22.595]]}}, {"contact_face": "(0001)", "contact_strains_percent": [2.1, -3.6], "area_angstrom2": 96.1, "formula": "Be246Te42", "electron_barrier_eV": 1.61, "hole_barrier_eV": 0.79, "interface_energy_J_per_m2": 1.65, "k_mesh": [4, 2, 1], "largest_force_eV_per_angstrom": 0.029, "relaxation_settled": true, "thickest_mixed_layer_angstrom": 0.0, "contact_atoms": 198, "contact_atoms_over_3.6_angstrom_from_the_semiconductors": 154, "structure_from_the_learned_potential": {"lattice_angstrom": [[8.005, 0.0, 0.0], [0.0, 12.007, 0.0], [1.45, -4.597, 38.031]], "species": ["Be", "Be", "Be", "Be", "Be", "Be", "Be", "Be", "Be", "Be", "Be", "Be", "Be", "Be", "Be", "Be", "Be", "Be", "Be", "Be", "Be", "Be", "Be", "Be", "Be", "Be", "Be", "Be", "Be", "Be", "Be", "Be", "Be", "Be", "Be", "Be", "Be", "Be", "Be", "Be", "Be", "Be", "Be", "Be", "Be", "Be", "Be", "Be", "Be", "Be", "Te", "Te", "Te", "Te", "Te", "Te", "Be", "Be", "Be", "Be", "Be", "Be", "Te", "Te", "Te", "Te", "Te", "Te", "Be", "Be", "Be", "Be", "Be", "Be", "Te", "Te", "Te", "Te", "Te", "Te", "Be", "Be", "Be", "Be", "Be", "Be", "Te", "Te", "Te", "Te", "Te", "Te", "Be", "Be", "Be", "Be", "Be", "Be", "Te", "Te", "Te", "Te", "Te", "Te", "Be", "Be", "Be", "Be", "Be", "Be", "Te", "Te", "Te", "Te", "Te", "Te", "Be", "Be", "Be", "Be", "Be", "Be", "Te", "Te", "Te", "Te", "Te", "Te", "Be", "Be", "Be", "Be", "Be", "Be", "Be", "Be", "Be", "Be", "Be", "Be", "Be", "Be", "Be", "Be", "Be", "Be", "Be", "Be", "Be", "Be", "Be", "Be", "Be", "Be", "Be", "Be", "Be", "Be", "Be", "Be", "Be", "Be", "Be", "Be", "Be", "Be", "Be", "Be", "Be", "Be", "Be", "Be", "Be", "Be", "Be", "Be", "Be", "Be", "Be", "Be", "Be", "Be", "Be", "Be", "Be", "Be", "Be", "Be", "Be", "Be", "Be", "Be", "Be", "Be", "Be", "Be", "Be", "Be", "Be", "Be", "Be", "Be", "Be", "Be", "Be", "Be", "Be", "Be", "Be", "Be", "Be", "Be", "Be", "Be", "Be", "Be", "Be", "Be", "Be", "Be", "Be", "Be", "Be", "Be", "Be", "Be", "Be", "Be", "Be", "Be", "Be", "Be", "Be", "Be", "Be", "Be", "Be", "Be", "Be", "Be", "Be", "Be", "Be", "Be", "Be", "Be", "Be", "Be", "Be", "Be", "Be", "Be", "Be", "Be", "Be", "Be", "Be", "Be", "Be", "Be", "Be", "Be", "Be", "Be", "Be", "Be", "Be", "Be", "Be", "Be", "Be", "Be", "Be", "Be", "Be", "Be", "Be", "Be", "Be", "Be", "Be", "Be", "Be", "Be", "Be", "Be", "Be", "Be"], "cartesian_positions_angstrom": [[5.954, 9.786, -13.674], [6.69, 5.968, -13.669], [1.594, 2.692, -13.664], [2.312, 10.884, -13.662], [5.222, 1.596, -13.663], [4.495, 5.424, -13.652], [0.858, 6.496, -13.645], [3.778, 9.251, -13.647], [7.42, 2.142, -13.645], [1.583, 8.687, -13.639], [3.039, 7.051, -13.638], [5.954, 3.803, -13.634], [5.232, 7.618, -13.636], [2.323, 4.87, -13.634], [0.854, 0.504, -13.634], [0.132, 10.316, -13.631], [3.057, 1.058, -13.631], [6.676, 11.981, -13.619], [0.136, 4.327, -13.623], [4.503, 11.418, -13.616], [3.777, 3.225, -13.616], [7.411, 8.151, -13.608], [6.164, 2.519, -11.926], [2.522, 9.602, -11.919], [5.439, 6.33, -11.921], [1.795, 1.412, -11.906], [6.888, 10.691, -11.852], [1.789, 7.387, -11.831], [1.066, 11.212, -11.829], [6.89, 4.715, -11.822], [1.078, 5.239, -11.825], [6.162, 8.537, -11.808], [2.527, 3.57, -11.801], [3.978, 7.962, -11.808], [3.255, 5.788, -11.807], [5.433, 0.347, -11.781], [4.707, 10.132, -11.803], [3.242, 11.758, -11.784], [4.72, 4.168, -11.784], [0.353, 3.023, -11.78], [7.606, 0.899, -11.773], [7.621, 6.849, -11.76], [0.352, 9.085, -11.739], [3.983, 1.957, -11.716], [5.965, 1.797, -9.952], [2.029, 2.197, -9.95], [1.974, 10.177, -9.945], [6.075, 5.845, -9.944], [1.928, 6.16, -9.932], [6.063, 9.842, -9.93], [6.024, 3.866, -8.518], [1.99, 0.136, -8.513], [2.0, 8.134, -8.505], [6.02, 7.874, -8.498], [5.996, 11.868, -8.494], [2.01, 4.132, -8.496], [4.005, 8.003, -7.079], [4.025, 4.009, -7.077], [8.007, 3.993, -7.07], [8.003, 0.004, -7.072], [3.984, 12.002, -7.072], [0.007, 8.006, -7.064], [4.004, 2.001, -5.672], [4.006, 6.004, -5.669], [4.001, 10.001, -5.669], [0.0, 1.998, -5.665], [0.002, 5.999, -5.667], [0.001, 10.007, -5.665], [6.004, 10.006, -4.245], [6.004, 2.001, -4.245], [6.004, 6.004, -4.245], [2.001, 10.006, -4.245], [2.001, 2.001, -4.245], [2.001, 6.004, -4.245], [6.004, 12.007, -2.83], [6.004, 4.002, -2.83], [6.004, 8.005, -2.83], [2.001, 12.007, -2.83], [2.001, 4.002, -2.83], [2.001, 8.005, -2.83], [0.0, 8.005, -1.415], [0.0, 0.0, -1.415], [0.0, 4.002, -1.415], [4.002, 8.005, -1.415], [4.002, 0.0, -1.415], [4.002, 4.002, -1.415], [0.0, 10.006, 0.0], [0.0, 2.001, 0.0], [0.0, 6.004, 0.0], [4.002, 10.006, 0.0], [4.002, 2.001, 0.0], [4.002, 6.004, 0.0], [2.001, 6.004, 1.415], [2.001, 10.006, 1.415], [2.001, 2.001, 1.415], [6.004, 6.004, 1.415], [6.004, 10.006, 1.415], [6.004, 2.001, 1.415], [2.001, 8.005, 2.83], [2.001, 12.007, 2.83], [2.001, 4.002, 2.83], [6.004, 8.005, 2.83], [6.004, 12.007, 2.83], [6.004, 4.002, 2.83], [4.002, 4.002, 4.245], [4.002, 8.005, 4.245], [4.002, 0.0, 4.245], [8.005, 4.002, 4.245], [8.005, 8.005, 4.245], [8.005, 0.0, 4.245], [4.04, 6.004, 5.667], [3.961, 10.003, 5.666], [4.002, 2.0, 5.664], [0.033, 6.003, 5.67], [-0.036, 10.005, 5.67], [8.002, 2.0, 5.656], [1.99, 1.996, 7.06], [6.009, 2.006, 7.064], [5.952, 9.986, 7.07], [2.046, 6.025, 7.07], [1.956, 10.027, 7.081], [6.044, 5.983, 7.084], [5.856, 12.006, 8.478], [2.146, 4.001, 8.475], [6.0, 7.988, 8.513], [2.001, 8.025, 8.513], [1.854, 0.021, 8.514], [6.148, 3.981, 8.516], [4.155, 3.896, 9.93], [3.847, 0.108, 9.93], [4.002, 8.01, 9.939], [8.004, 7.996, 9.944], [0.224, 4.007, 9.947], [7.784, 11.985, 9.947], [0.334, 6.101, 11.73], [7.633, 9.913, 11.73], [6.92, 1.715, 11.77], [1.049, 2.296, 11.782], [6.192, 11.552, 11.76], [2.554, 6.661, 11.781], [5.42, 9.364, 11.79], [1.774, 4.455, 11.773], [3.265, 2.822, 11.801], [1.801, 10.471, 11.807], [6.159, 5.55, 11.813], [4.709, 1.192, 11.821], [2.553, 0.631, 11.818], [5.406, 3.37, 11.823], [3.978, 5.01, 11.863], [3.983, 11.014, 11.866], [6.905, 7.72, 11.859], [1.061, 8.281, 11.873], [3.264, 8.824, 11.877], [4.701, 7.2, 11.884], [7.612, 3.911, 11.94], [0.357, 0.102, 11.95], [1.588, 5.74, 13.618], [5.966, 0.814, 13.618], [2.318, 1.92, 13.627], [6.695, 9.016, 13.63], [5.234, 10.655, 13.636], [0.858, 9.564, 13.642], [4.486, 2.46, 13.648], [2.324, 7.92, 13.644], [6.673, 2.999, 13.647], [7.421, 5.21, 13.652], [5.226, 4.64, 13.651], [5.956, 6.834, 13.652], [3.041, 4.098, 13.652], [3.771, 6.284, 13.657], [3.055, 10.11, 13.657], [1.608, 11.746, 13.649], [0.131, 1.388, 13.656], [7.414, 11.185, 13.669], [0.133, 7.372, 13.676], [0.863, 3.561, 13.675], [4.504, 8.475, 13.68], [3.779, 0.287, 13.684], [4.694, 7.184, 15.458], [2.511, 6.637, 15.442], [0.33, 6.094, 15.446], [6.149, 5.543, 15.445], [5.425, 9.368, 15.447], [3.241, 8.82, 15.457], [1.058, 8.276, 15.456], [6.878, 7.73, 15.453], [3.97, 11.005, 15.458], [1.785, 10.459, 15.444], [7.61, 9.911, 15.444], [4.698, 1.181, 15.45], [2.516, 0.635, 15.451], [0.33, 0.09, 15.461], [6.153, 11.549, 15.442], [5.42, 3.362, 15.448], [3.24, 2.818, 15.444], [1.055, 2.273, 15.447], [6.88, 1.723, 15.441], [3.966, 4.999, 15.455], [1.784, 4.456, 15.445], [7.604, 3.909, 15.458], [5.958, 6.83, 17.237], [3.775, 6.284, 17.238], [1.592, 5.739, 17.23], [7.413, 5.193, 17.235], [6.687, 9.014, 17.232], [4.504, 8.468, 17.242], [2.32, 7.922, 17.238], [0.137, 7.376, 17.241], [5.231, 10.652, 17.235], [3.049, 10.105, 17.237], [0.865, 9.56, 17.236], [5.959, 0.826, 17.231], [3.776, 0.282, 17.242], [1.592, 11.742, 17.237], [7.415, 11.196, 17.239], [6.686, 3.01, 17.235], [4.502, 2.464, 17.236], [2.319, 1.919, 17.231], [0.136, 1.372, 17.236], [5.23, 4.647, 17.238], [3.047, 4.101, 17.236], [0.863, 3.556, 17.24], [4.694, 7.182, 19.023], [2.511, 6.636, 19.019], [0.328, 6.09, 19.019], [6.15, 5.545, 19.019], [5.422, 9.366, 19.021], [3.239, 8.819, 19.021], [1.056, 8.274, 19.024], [6.877, 7.728, 19.022], [3.967, 11.003, 19.022], [1.784, 10.457, 19.02], [7.605, 9.911, 19.018], [4.694, 1.178, 19.02], [2.512, 0.633, 19.021], [0.328, 0.087, 19.023], [6.15, 11.548, 19.021], [5.422, 3.362, 19.021], [3.239, 2.816, 19.019], [1.056, 2.27, 19.02], [6.878, 1.724, 19.016], [3.966, 4.998, 19.02], [1.783, 4.453, 19.022], [7.605, 3.908, 19.022], [5.955, 6.828, 20.81], [3.772, 6.282, 20.801], [1.589, 5.736, 20.804], [7.411, 5.192, 20.799], [6.684, 9.012, 20.801], [4.5, 8.466, 20.808], [2.317, 7.92, 20.807], [0.133, 7.374, 20.809], [5.229, 10.648, 20.809], [3.045, 10.103, 20.802], [0.862, 9.557, 20.803], [5.956, 0.826, 20.801], [3.773, 0.279, 20.806], [1.59, 11.74, 20.81], [7.411, 11.194, 20.806], [6.683, 3.008, 20.805], [4.5, 2.462, 20.803], [2.317, 1.916, 20.803], [0.134, 1.371, 20.8], [5.227, 4.646, 20.804], [3.045, 4.099, 20.805], [0.862, 3.554, 20.812], [4.689, 7.179, 22.596], [2.506, 6.632, 22.591], [0.325, 6.09, 22.588], [6.147, 5.544, 22.587], [5.419, 9.364, 22.596], [3.236, 8.817, 22.586], [1.049, 8.273, 22.597], [6.873, 7.725, 22.596], [3.965, 11.0, 22.592], [1.782, 10.453, 22.594], [7.602, 9.91, 22.582], [4.69, 1.178, 22.588], [2.51, 0.63, 22.594], [0.325, 0.087, 22.59], [6.146, 11.546, 22.598], [5.416, 3.358, 22.596], [3.235, 2.812, 22.59], [1.055, 2.269, 22.594], [6.875, 1.724, 22.579], [3.962, 4.998, 22.582], [1.779, 4.452, 22.602], [7.602, 3.907, 22.591]]}, "structure_relaxed_in_r2scan": {"lattice_angstrom": [[8.005, 0.0, 0.0], [0.0, 12.007, 0.0], [1.449, -4.599, 38.026]], "species": ["Be", "Be", "Be", "Be", "Be", "Be", "Be", "Be", "Be", "Be", "Be", "Be", "Be", "Be", "Be", "Be", "Be", "Be", "Be", "Be", "Be", "Be", "Be", "Be", "Be", "Be", "Be", "Be", "Be", "Be", "Be", "Be", "Be", "Be", "Be", "Be", "Be", "Be", "Be", "Be", "Be", "Be", "Be", "Be", "Be", "Be", "Be", "Be", "Be", "Be", "Te", "Te", "Te", "Te", "Te", "Te", "Be", "Be", "Be", "Be", "Be", "Be", "Te", "Te", "Te", "Te", "Te", "Te", "Be", "Be", "Be", "Be", "Be", "Be", "Te", "Te", "Te", "Te", "Te", "Te", "Be", "Be", "Be", "Be", "Be", "Be", "Te", "Te", "Te", "Te", "Te", "Te", "Be", "Be", "Be", "Be", "Be", "Be", "Te", "Te", "Te", "Te", "Te", "Te", "Be", "Be", "Be", "Be", "Be", "Be", "Te", "Te", "Te", "Te", "Te", "Te", "Be", "Be", "Be", "Be", "Be", "Be", "Te", "Te", "Te", "Te", "Te", "Te", "Be", "Be", "Be", "Be", "Be", "Be", "Be", "Be", "Be", "Be", "Be", "Be", "Be", "Be", "Be", "Be", "Be", "Be", "Be", "Be", "Be", "Be", "Be", "Be", "Be", "Be", "Be", "Be", "Be", "Be", "Be", "Be", "Be", "Be", "Be", "Be", "Be", "Be", "Be", "Be", "Be", "Be", "Be", "Be", "Be", "Be", "Be", "Be", "Be", "Be", "Be", "Be", "Be", "Be", "Be", "Be", "Be", "Be", "Be", "Be", "Be", "Be", "Be", "Be", "Be", "Be", "Be", "Be", "Be", "Be", "Be", "Be", "Be", "Be", "Be", "Be", "Be", "Be", "Be", "Be", "Be", "Be", "Be", "Be", "Be", "Be", "Be", "Be", "Be", "Be", "Be", "Be", "Be", "Be", "Be", "Be", "Be", "Be", "Be", "Be", "Be", "Be", "Be", "Be", "Be", "Be", "Be", "Be", "Be", "Be", "Be", "Be", "Be", "Be", "Be", "Be", "Be", "Be", "Be", "Be", "Be", "Be", "Be", "Be", "Be", "Be", "Be", "Be", "Be", "Be", "Be", "Be", "Be", "Be", "Be", "Be", "Be", "Be", "Be", "Be", "Be", "Be", "Be", "Be", "Be", "Be", "Be", "Be", "Be", "Be", "Be", "Be", "Be", "Be", "Be", "Be", "Be", "Be", "Be", "Be"], "cartesian_positions_angstrom": [[5.962, 9.791, -13.67], [6.698, 5.974, -13.664], [1.599, 2.7, -13.664], [2.317, 10.892, -13.663], [5.228, 1.599, -13.662], [4.499, 5.426, -13.65], [0.863, 6.505, -13.644], [3.785, 9.255, -13.64], [7.426, 2.147, -13.644], [1.586, 8.695, -13.637], [3.042, 7.057, -13.64], [5.959, 3.813, -13.631], [5.238, 7.627, -13.632], [2.327, 4.879, -13.631], [0.858, 0.511, -13.63], [0.136, 10.322, -13.631], [3.065, 1.066, -13.627], [6.68, 11.987, -13.617], [0.142, 4.333, -13.618], [4.508, 11.427, -13.61], [3.782, 3.23, -13.61], [7.418, 8.158, -13.602], [6.162, 2.516, -11.936], [2.52, 9.607, -11.922], [5.43, 6.323, -11.924], [1.789, 1.415, -11.918], [6.878, 10.69, -11.858], [1.786, 7.389, -11.84], [1.058, 11.211, -11.829], [6.888, 4.711, -11.823], [1.075, 5.238, -11.832], [6.156, 8.53, -11.819], [2.52, 3.571, -11.811], [3.968, 7.96, -11.814], [3.25, 5.792, -11.81], [5.428, 0.341, -11.792], [4.699, 10.131, -11.801], [3.23, 11.758, -11.794], [4.716, 4.164, -11.79], [0.341, 3.023, -11.772], [7.6, 0.895, -11.768], [7.608, 6.848, -11.755], [0.346, 9.082, -11.737], [3.975, 1.96, -11.705], [5.963, 1.817, -9.986], [2.048, 2.176, -9.982], [1.976, 10.162, -9.968], [6.058, 5.852, -9.969], [1.943, 6.142, -9.964], [6.061, 9.862, -9.964], [6.011, 3.88, -8.513], [1.994, 0.121, -8.509], [1.997, 8.116, -8.504], [6.016, 7.893, -8.503], [6.003, 11.889, -8.497], [2.001, 4.117, -8.497], [4.003, 8.003, -7.076], [4.013, 4.01, -7.073], [8.002, 3.994, -7.068], [8.008, 0.005, -7.067], [3.992, 12.0, -7.07], [0.005, 8.005, -7.064], [4.003, 2.002, -5.664], [4.005, 6.006, -5.66], [4.001, 10.002, -5.66], [-0.0, 2.0, -5.655], [0.0, 6.001, -5.659], [-0.0, 10.008, -5.658], [6.004, 10.006, -4.245], [6.004, 2.001, -4.245], [6.004, 6.004, -4.245], [2.001, 10.006, -4.245], [2.001, 2.001, -4.245], [2.001, 6.004, -4.245], [6.004, 12.007, -2.83], [6.004, 4.002, -2.83], [6.004, 8.005, -2.83], [2.001, 12.007, -2.83], [2.001, 4.002, -2.83], [2.001, 8.005, -2.83], [0.0, 8.005, -1.415], [0.0, 0.0, -1.415], [0.0, 4.002, -1.415], [4.002, 8.005, -1.415], [4.002, 0.0, -1.415], [4.002, 4.002, -1.415], [0.0, 10.006, 0.0], [0.0, 2.001, 0.0], [0.0, 6.004, 0.0], [4.002, 10.006, 0.0], [4.002, 2.001, 0.0], [4.002, 6.004, 0.0], [2.001, 6.004, 1.415], [2.001, 10.006, 1.415], [2.001, 2.001, 1.415], [6.004, 6.004, 1.415], [6.004, 10.006, 1.415], [6.004, 2.001, 1.415], [2.001, 8.005, 2.83], [2.001, 12.007, 2.83], [2.001, 4.002, 2.83], [6.004, 8.005, 2.83], [6.004, 12.007, 2.83], [6.004, 4.002, 2.83], [4.002, 4.002, 4.245], [4.002, 8.005, 4.245], [4.002, 0.0, 4.245], [8.005, 4.002, 4.245], [8.005, 8.005, 4.245], [8.005, 0.0, 4.245], [4.031, 6.004, 5.66], [3.972, 10.004, 5.66], [4.001, 2.0, 5.661], [0.024, 6.003, 5.664], [-0.028, 10.006, 5.664], [8.003, 2.0, 5.653], [1.992, 1.99, 7.066], [6.009, 2.011, 7.066], [5.963, 9.993, 7.07], [2.038, 6.014, 7.068], [1.968, 10.013, 7.077], [6.032, 5.992, 7.078], [5.877, 12.009, 8.49], [2.121, 3.998, 8.487], [6.0, 7.993, 8.515], [1.998, 8.011, 8.514], [1.873, 0.006, 8.515], [6.127, 3.991, 8.516], [4.134, 3.936, 9.965], [3.862, 0.064, 9.969], [3.998, 8.007, 9.971], [8.0, 8.004, 9.979], [0.19, 4.038, 9.981], [7.81, 11.975, 9.98], [0.326, 6.089, 11.721], [7.629, 9.903, 11.723], [6.908, 1.709, 11.777], [1.042, 2.286, 11.785], [6.175, 11.545, 11.774], [2.544, 6.652, 11.787], [5.41, 9.358, 11.8], [1.771, 4.452, 11.79], [3.258, 2.817, 11.807], [1.792, 10.466, 11.819], [6.151, 5.542, 11.826], [4.701, 1.182, 11.821], [2.54, 0.632, 11.825], [5.405, 3.364, 11.829], [3.975, 5.003, 11.873], [3.972, 11.006, 11.878], [6.895, 7.718, 11.867], [1.056, 8.28, 11.879], [3.256, 8.82, 11.882], [4.69, 7.192, 11.887], [7.608, 3.908, 11.956], [0.344, 0.099, 11.961], [1.585, 5.74, 13.614], [5.968, 0.817, 13.616], [2.318, 1.923, 13.625], [6.697, 9.019, 13.624], [5.234, 10.658, 13.632], [0.854, 9.566, 13.64], [4.488, 2.463, 13.645], [2.324, 7.919, 13.638], [6.674, 2.999, 13.646], [7.421, 5.215, 13.65], [5.229, 4.643, 13.649], [5.958, 6.836, 13.643], [3.042, 4.1, 13.65], [3.769, 6.285, 13.652], [3.051, 10.11, 13.65], [1.611, 11.748, 13.644], [0.131, 1.394, 13.656], [7.409, 11.187, 13.668], [0.134, 7.374, 13.671], [0.866, 3.564, 13.67], [4.505, 8.479, 13.675], [3.777, 0.293, 13.679], [4.696, 7.184, 15.445], [2.513, 6.638, 15.43], [0.332, 6.092, 15.434], [6.152, 5.548, 15.434], [5.428, 9.372, 15.434], [3.243, 8.824, 15.444], [1.061, 8.281, 15.444], [6.88, 7.733, 15.44], [3.971, 11.005, 15.447], [1.786, 10.459, 15.434], [7.612, 9.911, 15.434], [4.701, 1.184, 15.439], [2.517, 0.64, 15.438], [0.333, 0.093, 15.452], [6.152, 11.552, 15.43], [5.421, 3.364, 15.437], [3.242, 2.818, 15.435], [1.058, 2.273, 15.437], [6.883, 1.724, 15.433], [3.971, 5.003, 15.445], [1.786, 4.461, 15.434], [7.607, 3.912, 15.449], [5.956, 6.83, 17.228], [3.774, 6.283, 17.228], [1.588, 5.739, 17.224], [7.414, 5.195, 17.226], [6.686, 9.015, 17.224], [4.503, 8.468, 17.236], [2.32, 7.923, 17.227], [0.134, 7.376, 17.236], [5.228, 10.649, 17.226], [3.048, 10.105, 17.228], [0.861, 9.559, 17.228], [5.958, 0.827, 17.222], [3.775, 0.282, 17.237], [1.592, 11.742, 17.226], [7.413, 11.197, 17.235], [6.685, 3.01, 17.228], [4.499, 2.462, 17.229], [2.318, 1.919, 17.224], [0.135, 1.373, 17.23], [5.228, 4.647, 17.23], [3.047, 4.103, 17.23], [0.862, 3.555, 17.234], [4.694, 7.182, 19.02], [2.513, 6.638, 19.015], [0.328, 6.092, 19.015], [6.15, 5.547, 19.016], [5.422, 9.368, 19.018], [3.24, 8.822, 19.017], [1.056, 8.276, 19.02], [6.878, 7.731, 19.018], [3.967, 11.004, 19.021], [1.783, 10.457, 19.017], [7.607, 9.913, 19.014], [4.694, 1.181, 19.017], [2.513, 0.636, 19.016], [0.328, 0.09, 19.022], [6.151, 11.551, 19.015], [5.421, 3.362, 19.016], [3.241, 2.819, 19.016], [1.055, 2.271, 19.018], [6.879, 1.726, 19.013], [3.968, 5.002, 19.017], [1.784, 4.456, 19.018], [7.606, 3.911, 19.022], [5.954, 6.83, 20.809], [3.773, 6.284, 20.8], [1.588, 5.738, 20.805], [7.412, 5.193, 20.798], [6.684, 9.013, 20.8], [4.5, 8.466, 20.81], [2.318, 7.922, 20.808], [0.132, 7.376, 20.813], [5.226, 10.649, 20.809], [3.046, 10.105, 20.8], [0.862, 9.558, 20.803], [5.956, 0.826, 20.801], [3.772, 0.281, 20.81], [1.59, 11.741, 20.808], [7.411, 11.197, 20.811], [6.683, 3.011, 20.807], [4.499, 2.463, 20.804], [2.317, 1.918, 20.802], [0.135, 1.372, 20.8], [5.227, 4.646, 20.805], [3.045, 4.102, 20.807], [0.86, 3.554, 20.814], [4.696, 7.184, 22.603], [2.511, 6.637, 22.597], [0.33, 6.096, 22.593], [6.15, 5.549, 22.594], [5.42, 9.369, 22.601], [3.241, 8.818, 22.59], [1.053, 8.276, 22.603], [6.878, 7.728, 22.602], [3.972, 11.006, 22.6], [1.784, 10.458, 22.6], [7.609, 9.915, 22.585], [4.693, 1.181, 22.593], [2.514, 0.633, 22.598], [0.329, 0.09, 22.598], [6.151, 11.549, 22.602], [5.422, 3.362, 22.601], [3.242, 2.818, 22.595], [1.057, 2.274, 22.601], [6.88, 1.727, 22.584], [3.966, 5.0, 22.587], [1.782, 4.456, 22.605], [7.607, 3.91, 22.599]]}}, {"contact_face": "(10-11)", "contact_strains_percent": [1.0, -1.6], "area_angstrom2": 64.1, "formula": "Be144Te28", "electron_barrier_eV": 1.28, "hole_barrier_eV": 1.13, "interface_energy_J_per_m2": 1.95, "rough_electron_barriers_at_the_semiconductors_upper_and_lower_faces_from_the_field_in_its_middle_eV": [0.98, 1.59], "k_mesh": [4, 4, 1], "largest_force_eV_per_angstrom": 0.035, "relaxation_settled": true, "thickest_mixed_layer_angstrom": 0.0, "contact_atoms": 112, "contact_atoms_over_3.6_angstrom_from_the_semiconductors": 84, "structure_from_the_learned_potential": {"lattice_angstrom": [[-8.005, 0.0, 0.0], [-4.002, -8.005, 0.0], [-2.812, 2.306, 35.63]], "species": ["Be", "Be", "Be", "Be", "Be", "Be", "Be", "Be", "Be", "Be", "Be", "Be", "Be", "Be", "Be", "Be", "Be", "Be", "Be", "Be", "Be", "Be", "Be", "Be", "Be", "Be", "Be", "Be", "Be", "Be", "Be", "Be", "Te", "Te", "Te", "Te", "Be", "Be", "Be", "Be", "Te", "Te", "Te", "Te", "Be", "Be", "Be", "Be", "Te", "Te", "Te", "Te", "Be", "Be", "Be", "Be", "Te", "Te", "Te", "Te", "Be", "Be", "Be", "Be", "Te", "Te", "Te", "Te", "Be", "Be", "Be", "Be", "Te", "Te", "Te", "Te", "Be", "Be", "Be", "Be", "Te", "Te", "Te", "Te", "Be", "Be", "Be", "Be", "Be", "Be", "Be", "Be", "Be", "Be", "Be", "Be", "Be", "Be", "Be", "Be", "Be", "Be", "Be", "Be", "Be", "Be", "Be", "Be", "Be", "Be", "Be", "Be", "Be", "Be", "Be", "Be", "Be", "Be", "Be", "Be", "Be", "Be", "Be", "Be", "Be", "Be", "Be", "Be", "Be", "Be", "Be", "Be", "Be", "Be", "Be", "Be", "Be", "Be", "Be", "Be", "Be", "Be", "Be", "Be", "Be", "Be", "Be", "Be", "Be", "Be", "Be", "Be", "Be", "Be", "Be", "Be", "Be", "Be", "Be", "Be", "Be", "Be", "Be", "Be", "Be", "Be", "Be", "Be", "Be", "Be", "Be", "Be"], "cartesian_positions_angstrom": [[-2.75, -1.996, -13.701], [-6.755, -5.435, -13.692], [-10.757, -6.561, -13.692], [-6.75, -7.714, -13.679], [-2.748, -4.284, -13.678], [-6.75, -0.862, -13.668], [-6.75, -3.131, -13.669], [-8.588, -1.997, -13.364], [-4.588, -5.425, -13.351], [-8.589, -6.574, -13.351], [-4.584, -0.846, -13.311], [-4.583, -3.149, -13.31], [-8.582, -4.276, -13.303], [-4.579, -7.724, -13.303], [-5.873, -6.554, -12.018], [-9.873, -5.442, -12.012], [-1.876, -3.104, -11.985], [-1.874, -0.886, -11.981], [-5.854, -1.995, -11.991], [-9.881, -7.675, -11.938], [-5.879, -4.32, -11.935], [-7.658, -7.691, -11.649], [-3.655, -4.303, -11.647], [-3.694, -6.55, -11.627], [-3.675, -1.996, -11.629], [-7.696, -5.446, -11.626], [-7.681, -3.102, -11.618], [-7.68, -0.887, -11.616], [-1.941, -2.004, -9.988], [-10.099, -6.028, -9.952], [-6.088, -5.98, -9.955], [-6.248, -2.004, -9.893], [-1.977, 0.002, -8.511], [-9.982, -4.007, -8.51], [-6.012, -0.002, -8.489], [-6.011, -4.006, -8.487], [-3.986, -0.012, -7.084], [-3.985, -3.99, -7.083], [-4.01, -7.992, -7.057], [-8.012, -4.015, -7.056], [-4.002, -5.994, -5.666], [-8.003, -6.016, -5.666], [-8.005, -2.002, -5.664], [-4.0, -2.003, -5.668], [-6.004, -2.001, -4.245], [-2.001, -2.001, -4.245], [-6.004, -6.004, -4.245], [-10.006, -6.004, -4.245], [-6.004, 0.0, -2.83], [-2.001, 0.0, -2.83], [-6.004, -4.002, -2.83], [-10.006, -4.002, -2.83], [-4.002, -4.002, -1.415], [-8.005, -4.002, -1.415], [0.0, 0.0, -1.415], [-4.002, 0.0, -1.415], [-4.002, -2.001, 0.0], [-8.005, -2.001, 0.0], [-4.002, -6.004, 0.0], [-8.005, -6.004, 0.0], [-10.006, -6.004, 1.415], [-6.004, -6.004, 1.415], [-6.004, -2.001, 1.415], [-2.001, -2.001, 1.415], [-10.006, -4.002, 2.83], [-6.004, -4.002, 2.83], [-6.004, 0.0, 2.83], [-2.001, 0.0, 2.83], [-8.005, -8.005, 4.245], [-4.002, -8.005, 4.245], [-4.002, -4.002, 4.245], [-8.005, -4.002, 4.245], [-8.006, -6.004, 5.668], [-4.002, -6.005, 5.668], [-3.996, -2.002, 5.67], [-8.014, -2.002, 5.668], [-6.009, -2.0, 7.049], [-6.006, -6.005, 7.066], [-10.008, -6.002, 7.071], [-2.002, -2.001, 7.091], [-6.024, -3.992, 8.494], [-6.025, -0.013, 8.499], [-2.022, -4.014, 8.521], [-6.024, -7.99, 8.518], [-8.025, -4.023, 9.91], [-4.027, -7.979, 9.915], [-4.063, -3.98, 9.926], [-4.059, -0.019, 9.927], [-3.096, -1.968, 11.622], [-11.087, -6.546, 11.648], [-7.082, -5.396, 11.652], [-7.064, -3.119, 11.704], [-7.062, -0.817, 11.713], [-7.057, -7.691, 11.751], [-3.055, -4.253, 11.752], [-8.859, -1.967, 11.895], [-8.858, -6.556, 11.91], [-4.855, -5.386, 11.915], [-4.845, -3.123, 11.96], [-4.843, -0.816, 11.966], [-8.839, -4.253, 11.978], [-4.837, -7.693, 11.981], [-10.143, -5.407, 13.315], [-6.141, -6.54, 13.316], [-6.142, -1.972, 13.315], [-2.138, -3.111, 13.32], [-2.138, -0.833, 13.323], [-6.141, -4.262, 13.328], [-10.143, -7.686, 13.329], [-3.977, -1.972, 13.672], [-3.979, -6.538, 13.677], [-7.982, -5.408, 13.678], [-7.984, -3.109, 13.698], [-7.984, -0.832, 13.702], [-7.985, -7.685, 13.717], [-3.983, -4.26, 13.718], [-5.241, -7.688, 15.08], [-9.245, -6.545, 15.077], [-5.242, -5.404, 15.078], [-1.24, -1.973, 15.075], [-5.241, -0.83, 15.079], [-9.243, -4.261, 15.079], [-5.242, -3.114, 15.078], [-11.082, -7.688, 15.4], [-7.082, -6.543, 15.392], [-3.079, -5.407, 15.392], [-7.082, -1.973, 15.392], [-3.078, -0.833, 15.397], [-7.08, -4.261, 15.399], [-3.079, -3.112, 15.396], [-8.319, -0.83, 16.808], [-8.319, -7.692, 16.804], [-4.317, -6.548, 16.81], [-8.319, -3.117, 16.806], [-4.317, -1.973, 16.81], [-8.319, -5.403, 16.809], [-4.317, -4.261, 16.805], [-6.156, -0.831, 17.102], [-6.155, -7.691, 17.105], [-10.16, -6.547, 17.098], [-6.156, -3.116, 17.102], [-2.155, -1.974, 17.096], [-6.157, -5.406, 17.098], [-2.153, -4.261, 17.104], [-7.39, -1.973, 18.53], [-3.388, -0.833, 18.527], [-11.393, -7.692, 18.525], [-7.391, -4.264, 18.524], [-3.389, -3.116, 18.524], [-7.39, -6.547, 18.527], [-3.388, -5.406, 18.53], [-5.228, -1.975, 18.822], [-1.225, -0.834, 18.826], [-9.23, -7.692, 18.821], [-5.228, -4.265, 18.825], [-9.23, -3.116, 18.823], [-5.228, -6.547, 18.824], [-9.23, -5.407, 18.822], [-6.467, -3.119, 20.229], [-2.464, -1.974, 20.25], [-6.467, -0.832, 20.24], [-6.467, -5.408, 20.25], [-2.465, -4.263, 20.228], [-6.465, -7.694, 20.23], [-10.47, -6.55, 20.24], [-4.301, -3.119, 20.548], [-8.305, -1.974, 20.555], [-4.302, -0.833, 20.547], [-4.303, -5.409, 20.555], [-8.304, -4.263, 20.549], [-4.301, -7.693, 20.556], [-8.304, -6.55, 20.547]]}, "structure_relaxed_in_r2scan": {"lattice_angstrom": [[-8.005, 0.0, 0.0], [-4.002, -8.005, 0.0], [-2.831, 2.313, 35.584]], "species": ["Be", "Be", "Be", "Be", "Be", "Be", "Be", "Be", "Be", "Be", "Be", "Be", "Be", "Be", "Be", "Be", "Be", "Be", "Be", "Be", "Be", "Be", "Be", "Be", "Be", "Be", "Be", "Be", "Be", "Be", "Be", "Be", "Te", "Te", "Te", "Te", "Be", "Be", "Be", "Be", "Te", "Te", "Te", "Te", "Be", "Be", "Be", "Be", "Te", "Te", "Te", "Te", "Be", "Be", "Be", "Be", "Te", "Te", "Te", "Te", "Be", "Be", "Be", "Be", "Te", "Te", "Te", "Te", "Be", "Be", "Be", "Be", "Te", "Te", "Te", "Te", "Be", "Be", "Be", "Be", "Te", "Te", "Te", "Te", "Be", "Be", "Be", "Be", "Be", "Be", "Be", "Be", "Be", "Be", "Be", "Be", "Be", "Be", "Be", "Be", "Be", "Be", "Be", "Be", "Be", "Be", "Be", "Be", "Be", "Be", "Be", "Be", "Be", "Be", "Be", "Be", "Be", "Be", "Be", "Be", "Be", "Be", "Be", "Be", "Be", "Be", "Be", "Be", "Be", "Be", "Be", "Be", "Be", "Be", "Be", "Be", "Be", "Be", "Be", "Be", "Be", "Be", "Be", "Be", "Be", "Be", "Be", "Be", "Be", "Be", "Be", "Be", "Be", "Be", "Be", "Be", "Be", "Be", "Be", "Be", "Be", "Be", "Be", "Be", "Be", "Be", "Be", "Be", "Be", "Be", "Be", "Be"], "cartesian_positions_angstrom": [[-2.743, -1.995, -13.696], [-6.746, -5.435, -13.692], [-10.75, -6.562, -13.69], [-6.747, -7.716, -13.69], [-2.743, -4.293, -13.686], [-6.744, -0.87, -13.677], [-6.746, -3.131, -13.679], [-8.582, -2.0, -13.347], [-4.577, -5.421, -13.336], [-8.581, -6.582, -13.336], [-4.568, -0.84, -13.305], [-4.57, -3.163, -13.304], [-8.563, -4.278, -13.296], [-4.563, -7.732, -13.297], [-5.862, -6.554, -12.014], [-9.866, -5.447, -12.008], [-1.866, -3.109, -11.983], [-1.873, -0.89, -11.982], [-5.845, -1.996, -12.002], [-9.875, -7.69, -11.945], [-5.875, -4.319, -11.944], [-7.654, -7.706, -11.652], [-3.649, -4.311, -11.654], [-3.696, -6.56, -11.604], [-3.681, -2.002, -11.605], [-7.688, -5.45, -11.614], [-7.674, -3.114, -11.604], [-7.667, -0.892, -11.619], [-1.976, -1.998, -9.991], [-10.12, -6.012, -9.963], [-6.083, -5.971, -9.971], [-6.224, -1.988, -9.931], [-1.988, 0.009, -8.514], [-9.998, -3.999, -8.508], [-6.028, 0.008, -8.494], [-6.021, -3.99, -8.496], [-3.996, -0.007, -7.084], [-3.997, -3.988, -7.078], [-4.015, -7.991, -7.057], [-8.014, -4.01, -7.06], [-4.005, -5.99, -5.656], [-8.006, -6.012, -5.659], [-8.007, -1.999, -5.656], [-4.004, -1.997, -5.659], [-6.004, -2.001, -4.245], [-2.001, -2.001, -4.245], [-6.004, -6.004, -4.245], [-10.006, -6.004, -4.245], [-6.004, 0.0, -2.83], [-2.001, 0.0, -2.83], [-6.004, -4.002, -2.83], [-10.006, -4.002, -2.83], [-4.002, -4.002, -1.415], [-8.005, -4.002, -1.415], [0.0, 0.0, -1.415], [-4.002, 0.0, -1.415], [-4.002, -2.001, 0.0], [-8.005, -2.001, 0.0], [-4.002, -6.004, 0.0], [-8.005, -6.004, 0.0], [-10.006, -6.004, 1.415], [-6.004, -6.004, 1.415], [-6.004, -2.001, 1.415], [-2.001, -2.001, 1.415], [-10.006, -4.002, 2.83], [-6.004, -4.002, 2.83], [-6.004, 0.0, 2.83], [-2.001, 0.0, 2.83], [-8.005, -8.005, 4.245], [-4.002, -8.005, 4.245], [-4.002, -4.002, 4.245], [-8.005, -4.002, 4.245], [-8.0, -6.005, 5.672], [-3.996, -6.006, 5.672], [-3.992, -2.003, 5.673], [-8.004, -2.003, 5.672], [-5.996, -2.006, 7.065], [-5.996, -6.015, 7.079], [-9.998, -6.003, 7.083], [-1.993, -2.007, 7.098], [-6.008, -4.002, 8.518], [-6.008, -0.018, 8.522], [-2.009, -4.018, 8.542], [-6.01, -8.001, 8.54], [-8.009, -4.008, 9.938], [-4.011, -8.004, 9.941], [-4.048, -4.006, 9.964], [-4.042, -0.007, 9.964], [-3.097, -1.959, 11.609], [-11.092, -6.537, 11.635], [-7.086, -5.388, 11.646], [-7.067, -3.101, 11.704], [-7.065, -0.816, 11.718], [-7.058, -7.674, 11.759], [-3.055, -4.248, 11.763], [-8.857, -1.962, 11.921], [-8.854, -6.557, 11.934], [-4.848, -5.377, 11.948], [-4.84, -3.12, 11.982], [-4.838, -0.815, 11.992], [-8.837, -4.251, 12.007], [-4.834, -7.686, 12.007], [-10.148, -5.406, 13.313], [-6.148, -6.526, 13.32], [-6.148, -1.964, 13.321], [-2.146, -3.096, 13.318], [-2.144, -0.834, 13.314], [-6.148, -4.257, 13.315], [-10.15, -7.678, 13.317], [-3.97, -1.97, 13.681], [-3.971, -6.537, 13.682], [-7.975, -5.406, 13.686], [-7.975, -3.107, 13.697], [-7.977, -0.83, 13.705], [-7.976, -7.685, 13.715], [-3.975, -4.257, 13.718], [-5.239, -7.681, 15.058], [-9.243, -6.536, 15.06], [-5.239, -5.4, 15.057], [-1.238, -1.966, 15.058], [-5.238, -0.826, 15.056], [-9.24, -4.255, 15.054], [-5.239, -3.105, 15.062], [-11.073, -7.682, 15.379], [-7.074, -6.54, 15.379], [-3.071, -5.399, 15.382], [-7.074, -1.968, 15.381], [-3.07, -0.825, 15.382], [-7.071, -4.255, 15.38], [-3.07, -3.108, 15.379], [-8.32, -0.824, 16.785], [-8.318, -7.684, 16.79], [-4.315, -6.54, 16.792], [-8.317, -3.11, 16.792], [-4.317, -1.968, 16.79], [-8.32, -5.399, 16.786], [-4.317, -4.254, 16.787], [-6.156, -0.832, 17.09], [-6.158, -7.692, 17.091], [-10.162, -6.546, 17.092], [-6.158, -3.116, 17.093], [-2.157, -1.973, 17.092], [-6.158, -5.405, 17.091], [-2.154, -4.262, 17.089], [-7.398, -1.972, 18.505], [-3.396, -0.829, 18.504], [-11.399, -7.687, 18.507], [-7.398, -4.258, 18.504], [-3.394, -3.113, 18.508], [-7.396, -6.545, 18.508], [-3.396, -5.405, 18.503], [-5.23, -1.972, 18.806], [-1.227, -0.836, 18.802], [-9.232, -7.696, 18.805], [-5.229, -4.269, 18.803], [-9.233, -3.118, 18.809], [-5.229, -6.546, 18.81], [-9.232, -5.407, 18.802], [-6.482, -3.121, 20.212], [-2.482, -1.978, 20.222], [-6.485, -0.83, 20.214], [-6.485, -5.408, 20.221], [-2.481, -4.259, 20.209], [-6.479, -7.692, 20.213], [-10.486, -6.553, 20.216], [-4.307, -3.116, 20.531], [-8.312, -1.97, 20.528], [-4.31, -0.837, 20.523], [-4.31, -5.407, 20.526], [-8.31, -4.269, 20.527], [-4.305, -7.696, 20.535], [-8.312, -6.545, 20.527]]}}], "run_times": ["structure search with the learned potential PET-MAD, 3 runs (172 to 288 atoms): 727 to 1,473 s each on 16 vCPUs (AMD EPYC).", "r²SCAN relaxation in our DFT code, 3 runs (172 to 288 atoms): 59 to 161 s each on 16 vCPUs (AMD EPYC).", "r²SCAN single point in our DFT code (195 atoms): 571 s on 16 vCPUs (AMD EPYC).", "r²SCAN single point in our DFT code, 2 runs (172 to 288 atoms): 112 to 145 s each on 16 vCPUs (AMD EPYC)."]}